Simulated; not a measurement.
{"formula": "Ni5RhIn3Sn3", "space_group": "Pmm2", "property": "optical response and colour of a metal", "method": {"name": "r²SCAN", "program": "dft", "known_error": "In our tests on 21 metals, its reflectance near 633 nm missed the measured one by 4 percentage points in the median, but by 19 to 28 in copper, TiN and AuAl₂, and in an earlier test by 38 in VN."}, "notes": ["The spectrum is that of independent particles, without local fields or spin–orbit coupling. The free electrons' damping isn't calculated, but taken as 0.1 eV. The transitions between bands are smeared by 0.1 eV, and their lifetimes, which would smooth peaks and dips, are left out.", "A reflectance is a flat surface's at normal incidence, and the colour is that of its mirror reflection in daylight. They and ε are means over polarisations. The film is free-standing and has that mean ε, and the sunlight is AM1.5G. The sphere is far smaller than the wavelength, and a value for a range is a mean over photon energy. The dip is the lowest clear local minimum from 390 to 750 nm, and its place is only rough.", "The lowest plasmon is taken as the first energy at which ε₁ rises through zero with an ε₂ under 2, or under 5 if that zero is sharp. The strongest peak of energy loss can lie far higher. Over 8 eV ε₁ often grazes zero, so the plasmon can be many eV wide, and another zero could have counted. Its energy hasn't been tested against measurement."], "structure": {"cell": {"a": 4.387, "b": 5.227, "c": 9.126}, "sites": [["Ni", "1a", 0, 0, 0], ["Ni", "2g", 0, 0.2473, 0.2437], ["Ni", "2g", 0, 0.2486, 0.7564], ["Rh", "1b", 0, 0.5, 0.5017], ["In", "1c", 0.5, 0, 0.1644], ["In", "1c", 0.5, 0, 0.8375], ["In", "1d", 0.5, 0.5, 0.3245], ["Sn", "1a", 0, 0, 0.4971], ["Sn", "1b", 0, 0.5, 0.002], ["Sn", "1d", 0.5, 0.5, 0.6729]], "relaxed_in": "r²SCAN", "starting_structure": "a calculated one, made by putting other elements into a structure from the Materials Project or the Crystallography Open Database and relaxing it with the learned potential PET-OMat"}, "values": {"unscreened_plasma_energy_of_free_electrons_eV": 4.75, "least_unscreened_plasma_energy_over_polarisations_eV": 2.74, "polarisation_of_plasmon_and_onset": "along a", "lowest_plasmon_eV": 12.72, "interband_onset_eV": null, "reflectance_percent": {"450 nm": 39, "550 nm": 50, "633 nm": 62, "650 nm": 64}, "permittivity_at_633_nm": {"ε1": -6.2, "ε2": 13}, "dip_in_reflectance": {"wavelength_nm": 420, "reflectance_percent": 37}, "interband_ε2": {"0.5 eV": 35, "0.75 eV": 25, "1 eV": 28, "1.25 eV": 32, "1.5 eV": 24, "2 eV": 12, "3 eV": 10, "5 eV": 8.2}, "plasmonic_quality_−ε1/ε2_at_633_nm": 0.46, "colour_CIELAB": {"L*": 77, "a*": 3, "b*": 13, "C*": 13}, "sunlight_absorbed_by_an_opaque_piece_percent": 40, "daylight_through_a_10_nm_film_percent": 37, "width_of_hyperbolic_range_eV": 0.0, "absorption_of_a_small_sphere_in_water_um2_per_um3": {"400 to 700 nm": 21, "700 to 1350 nm": 4.0}, "mean_interband_ε2_from_800_to_2500_nm": 29}, "ground_state": {"method": "r²SCAN", "program": "dft", "energy_above_hull_meV_per_atom": 34, "magnetic_order": "none"}, "notes_on_the_results": {"notes": ["The free electrons' plasma energy is 4.75 eV (7.0 along a, 3.4 along b and 2.7 along c). The plasmon is given for light polarised along a, where the crystal conducts best. That polarisation's ε₁ first rises through zero at 2.91 eV, but with an ε₂ of 6.3 that is too damped to count as a plasmon. The lowest zero that is sharp, or has little loss, is the plasmon at 12.72 eV.", "Up to 8 eV, the mean ε₂ of the transitions between bands has local peaks of 33 at 1.2 eV and 14 at 3.7 eV. For light polarised along a, the ε₂ of the transitions between bands is already over 1 at 0.3 eV, the lowest energy that is looked at, so no onset is given. A clear window, in which it stays under 1 just above the plasmon, is looked for only where the plasmon lies under 5 eV.", "At 633 nm, by axis, ε is −11 + 6.9i along a, −4.4 + 15i along b and −3.5 + 18i along c. Depending on the polarisation, it reflects 75% along a, 56% along b and 56% along c, a contrast of 19 points.", "Between 0.5 and 5 eV, a small sphere of it in water absorbs with its most prominent peak at 2.58 eV, where its cross-section for each volume is 28 μm² per μm³ and ε is −3.6 + 5.8i for the polarisation that absorbs most. By 5 eV that cross-section has risen further, to 63. The sphere's plasmon needs ε₁ near −3.5 and a small ε₂.", "From 0.62 eV to 1.47 eV, ε₁ is negative for one polarisation and positive for another, and that is the widest of several such stretches. But to count as hyperbolic it has to be larger in size than ε₂ in both, and no such range is 0.05 eV wide. Within that stretch it comes nearest at 0.96 eV, where ε is −57 + 25i along a, 11 + 40i along b and 23 + 24i along c."]}, "run_times": {"this_property": ["r²SCAN single point with independent-particle optics (12 atoms, 280 k-points, 140-point k-mesh for the optics, 189 bands, k·p interpolation between the k-points): 3.5 min on 4 vCPUs (AMD EPYC)."]}}